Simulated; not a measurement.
{"formula": "TlPuCl5", "space_group": "C2/c", "property": "magnetic ground state among collinear orders", "method": {"name": "r²SCAN+U (U = 1 eV on Pu)", "program": "dft", "known_error": "Our tests don't give its error for the magnetic order of a compound of Np or Pu, and it can choose the wrong order, or give one to a crystal that really has none."}, "notes": ["The moments are spins alone, and a site's is that within a sphere whose radius is about 0.4 of its atom's shortest bond.", "A label such as Cl3 counts that element's sites, in the structure's order.", "The values with spin–orbit coupling rest on a further run, with no atom moved and the spins started along c. All the others leave it out. A small change in an actinide's spin doesn't show that the coupling matters little.", "The moments on plutonium are the spins alone, without the orbital moment, which opposes the spin and is usually as large or larger. The real moments on plutonium, and their order, may be quite different, or they may vanish."], "caution": "Some of these results are doubtful; see the notes after them.", "values": {"magnetic_order": "antiferromagnetic", "kind_of_order_is_decided_in_this_method": true, "net_moment_μB_per_formula_unit": 0.0, "site_moments_μB": {"Pu": [3.85, -3.85], "Cl3": [0.04, -0.04]}, "with_spin_orbit": {"sizes_of_spin_moments_μB": {"Pu": 3.66}}, "without_it_on_the_same_k_points": {"sizes_of_spin_moments_μB": {"Pu": 3.85}}, "list_of_orders": [{"order": "spins opposed in all of the Pu–Pu pairs at 5.34 Å and all at 7.16 Å", "energy_meV_per_magnetic_atom": -0.9}, {"order": "the ground state's order (spins opposed in all of the Pu–Pu pairs at 5.34 Å and none at 7.16 Å)", "energy_meV_per_magnetic_atom": -0.8}, {"order": "spins opposed in half of the Pu–Pu pairs at 5.34 Å and none at 7.16 Å", "energy_meV_per_magnetic_atom": -0.6}, {"order": "spins opposed in half of the Pu–Pu pairs at 5.34 Å and all at 7.16 Å", "energy_meV_per_magnetic_atom": -0.5}, {"order": "parallel spins", "energy_meV_per_magnetic_atom": 0}]}, "structure": {"cell": {"a": 11.787, "b": 8.138, "c": 10.67, "beta": 112.18}, "sites": [["Tl", "4e", 0, 0.4801, 0.25], ["Pu", "4a", 0, 0, 0], ["Cl", "4e", 0, 0.069, 0.25], ["Cl", "8f", 0.0909, 0.291, 1.0143], ["Cl", "8f", 0.2145, 0.1156, 0.6204]], "relaxed_in": "r²SCAN+U (U = 1 eV on Pu)", "starting_structure": "a calculated one from the Alexandria database"}, "ground_state": {"method": "r²SCAN+U", "program": "dft", "energy_above_hull_meV_per_atom": 54}, "notes_on_the_results": {"notes": ["By their coarse meshes of k-points, the list's energies can be several meV off.", "The lowest orders that were compared lie within 1 meV per magnetic atom of each other, so in this method the crystal would order only below about 10 K, if at all, unless other pairs of spins couple more strongly.", "Spins are opposed in all of the Pu–Pu pairs at 5.34 Å and in none at 7.16 Å. The spins form alternating (001) layers, 4.9 Å apart. The pairs that Cl bridges at over 140° are Pu–Cl–Pu at 5.34 Å (156°), all opposed.", "This is the lowest state found from seven collinear starts. The list's distances and energies, per Pu, are from rougher runs with fewer k-points, on the structure relaxed from parallel spins. With the full k-points, and relaxed only where that promised a gain, this state lies 0.7 meV per Pu below parallel spins. Relaxing this order promised next to no gain, so its structure is the one to which the parallel start relaxed. The order that is lowest in the list has no final run to set against this one, so the pattern of the opposed spins is in doubt. The list leaves out further states, from −0.1 up.", "The electrons with a U may settle in several states, and this is the lowest that a search found in this cell."]}}